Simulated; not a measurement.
{"formula": "RbBiBe2Cl8", "space_group": "R-3", "property": "refractive index and optical absorption", "method": {"name": "r²SCAN+rVV10 by independent particles, moved to HSE06's gap, without excitons, local fields, phonons or spin–orbit coupling", "program": "dft", "known_error": "In our tests on 54 crystals with direct gaps over 1.2 eV, it missed the refractive index measured below the gap by 3% on average, while Abbe numbers were about a quarter too high, and absorption near the edge was often only half the measured."}, "notes": ["If p, d or f levels of Bi form a band edge, spin–orbit coupling mixes them, which can brighten a weak or forbidden transition, though not one that parity forbids.", "The onsets share the error of HSE06's gap. In our tests on 56 compounds of Tl, Pb or Bi, HSE06 without spin–orbit coupling missed the measured gap by 0.5 eV on average, and was usually too wide.", "Coordinates of k are in the reciprocal axes of the conventional cell.", "The remaining notes are on the crystal's structure and ground state.", "Without spin–orbit coupling, the gap in r²SCAN+rVV10 of a compound of Pb, Bi or Po can be far wider than the real one, as it is in PbTe and Bi₂Te₃.", "With spin–orbit coupling a gap in r²SCAN+rVV10 is usually too narrow, so it needn't be nearer the real one than the gap without."], "caution": "Some of these results are doubtful; see the notes after them.", "values": {"refractive_index_at_long_wavelengths": 1.88, "electronic_permittivity": 3.53, "refractive_index_at_589_nm": 1.93, "refractive_index_at_589_nm_by_polarisation": {"across c": 1.92, "along c": 1.94}, "birefringence_at_long_wavelengths": 0.017, "birefringence_at_589_nm": 0.021, "abbe_number": 24, "onset_of_direct_absorption_at_1_per_μm_eV": 4.59, "onset_above_band_gap_eV": 0.05, "onset_of_direct_absorption_at_10_per_μm_eV": 4.63, "direct_absorption_at_589_nm_per_μm": 0, "efficiency_of_an_ideal_solar_cell_0.5_μm_thick_by_direct_absorption_percent": 0.0}, "structure": {"cell": {"a": 6.155, "c": 26.958}, "sites": [["Rb", "3a", 0, 0, 0], ["Bi", "3b", 0, 0, 0.5], ["Be", "6c", 0, 0, 0.2532], ["Cl", "6c", 0, 0, 0.3248], ["Cl", "18f", 0.0209, 0.3238, 0.774]], "relaxed_in": "r²SCAN+rVV10", "starting_structure": "a calculated one from the Alexandria database"}, "ground_state": {"method": "r²SCAN+rVV10", "program": "dft", "energy_above_hull_meV_per_atom": 25, "magnetic_order": "none"}, "notes_on_the_results": {"notes": ["Every transition is moved up by 0.72 eV, which makes the least direct gap 4.59 eV, as in HSE06. The band gap in HSE06 is 4.55 eV, and without phonons nothing is absorbed between the two.", "The transition across r²SCAN+rVV10's least direct gap, at the zone-boundary point k = (0, 0.5, 1), is weak: its Kane energy 2|p|²/m is 0.52 eV, as a mean over polarisations (0.26 across c and 1.0 along c). The first transition at that point whose mean Kane energy is 1 eV or more lies 0.93 eV higher. But absorption is strong just above that gap, so the transition across the least direct gap doesn't describe the edge.", "Up to 12 eV, the mean ε₂, smoothed by 0.1 eV, has peaks of 4.2 at 6.2 eV and 4.9 at 11.0 eV.", "Spin–orbit coupling, which is left out, narrows the least direct gap by 1.18 eV, and may move the onsets by as much."]}, "run_times": {"this_property": ["HSE06 single point with band energies (12 atoms, 25 k-points, bands at 4 k-points): 25 s on 16 vCPUs (Intel Xeon).", "r²SCAN+rVV10 single point with independent-particle optics (12 atoms, 81 k-points, 97 bands, k·p interpolation between the k-points): 47 s on 4 vCPUs (Intel Xeon).", "r²SCAN+rVV10 single point with independent-particle optics (12 atoms, 81 k-points, 1 k-point for the optics, 28 empty bands): 41 s on 4 vCPUs (Intel Xeon).", "Together these used 13 vCPU-minutes."]}}